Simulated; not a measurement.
{"formula": "Y(OH)3", "space_group": "P6_3/m", "property": "point defect", "of": {"defect": "Zr on Y's site"}, "method": {"name": "r²SCAN supercell at one k-point, searched from several starting structures in PBEsol, corrected for its size, and set against HSE06's band edges", "program": "VASP 6.6.1, with our DFT code for the band edges and the permittivity, and pydefect 0.10.1 for the correction"}, "notes": ["Charges from +1 to −1 were calculated, in a supercell of 84 atoms whose images lie 9.5 Å apart. There, at one mean-value k-point, away from Γ, VASP relaxed eleven defect structures with PBEsol, and then, with r²SCAN, the best at each charge that the defect held. A relaxation stops, often at its first step in the second functional, once it is predicted to gain under 4 meV more in the first or 8 meV in the second, and that gain is counted. One that runs out of steps may have up to 50 meV left. The size correction (after Kumagai and Oba) uses a static permittivity of 7 to 43 by axis.", "Each charge's spin was chosen at a k-point that splits degenerate levels, and in PBEsol unless another came close there, so a higher one may be the true one. Only the nearest neighbours are listed, so longer bonds may be left out.", "The remaining notes are on the crystal's structure and ground state.", "The gap in r²SCAN is typically 20 to 30% too narrow, by our tests."], "caution": "Some of these results are doubtful; see the notes after them.", "structure": {"cell": {"a": 6.28, "c": 3.532}, "sites": [["Y", "2c", "1/3", "2/3", 0.25], ["O", "6h", 0.396, 0.0846, 0.25], ["H", "6h", 0.2767, 0.1381, 0.25]], "relaxed_in": "r²SCAN", "starting_structure": "a measured one from the Crystallography Open Database"}, "values": {"stable_charges": null, "transition_levels": null, "formation_energy_with_fermi_level_at_valence_band_top_eV": null, "formation_energy_with_fermi_level_in_mid_gap_eV": null}, "ground_state": {"method": "r²SCAN", "program": "our DFT code", "energy_above_hull_meV_per_atom": 0, "magnetic_order": "none"}, "notes_on_the_results": {"notes": ["The band edges are HSE06's, by our DFT code, 5.6 eV apart. Aligned by the mean electrostatic potential, HSE06's valence-band top lies 0.82 eV below r²SCAN's, and its conduction-band bottom 0.39 eV above r²SCAN's, whose gap is 4.35 eV with the supercell's settings. Unless it is said below, a deep level stays put while those edges move, so its depth changes by that edge's shift.", "The defect's levels aren't settled, since at a charge of −1 the whole cell rearranged.", "The study goes on without counting those runs of the defect, so none of the numbers below is settled. As the Fermi level rises through the gap, the defect's charge goes from +1 to 0, then −1. (+1/0) lies 4.65 eV above the valence-band top and 0.90 eV below the conduction-band bottom: its electron traps itself on a single Zr (one with 9 O neighbours). That comes from the closed shell's own orbital, counted from the band edge, which avoids the self-interaction that spreads such a carrier. This level moves with that edge, so HSE06's shift is no part of its depth. (0/−1) isn't settled: it comes out 5.32 eV above the valence-band top and 0.23 eV below the conduction-band bottom, but would move towards the trapped electron's level by as much as that one is too deep. The crossing (+1/−1) doesn't depend on that, and lies 4.99 eV above the valence-band top.", "At a charge of +1, it has 9 O at 2.25 to 2.39 Å and 6 H at 2.68 to 2.71 Å, where Y had 9 O at 2.41 to 2.45 Å and 6 H at 2.76 Å. At a charge of −1, it has 9 O at 2.21 to 2.42 Å and 6 H at 2.64 to 2.81 Å, where Y had 9 O at 2.41 to 2.45 Å and 6 H at 2.76 Å. At a charge of 0 the defect has the trapped electron. 86% of its orbital is on one Zr. The Zr's 9 bonds to O, of 2.25 to 2.39 Å, change by between −0.13 and +0.64 Å. The Zr moves 0.31 Å relative to those neighbours.", "Formation energy, not settled: 0.73 eV with the Fermi level in mid-gap (−2.05 eV at the valence-band top and 2.38 eV at the conduction-band bottom), under the conditions of growth that favour the defect most, with chemical potentials, counted from the elements at 0 K, of −7.80 eV for Zr and −7.46 eV for Y, in equilibrium with H₂ gas at 1000 K and 1 bar, solid H₂O from the Materials Project and solid ZrO₂ from the Materials Project. Where the energy is below zero, the defect would form until it had moved the Fermi level.", "At a charge of 0 the defect can capture a hole from the valence-band top, which frees 4.65 eV. Its luminescence isn't settled, since its levels aren't, so these numbers are only for information. The atoms then move, by 4.7 amu^½ Å in mass-weighted distance, and give 1.47 eV to phonons, so the emission peaks at 3.19 eV. Of that relaxation, 0.51 eV is the correction for the cell's size, mostly for the ions' polarisation beyond it. The motion and its forces are only those within the cell. By the forces that set off that motion, the phonons' mean energy is 59 meV, and so the Huang–Rhys factor is 25. That makes the band 0.70 eV wide at half its height in the cold, and 0.77 eV at 300 K. The two states' parabolas cross 1.7 eV up, which is the classical barrier to capture without light. Any error in HSE06's gap passes into these energies.", "At a charge of −1 at least one starting structure didn't settle, or rearranged the whole cell, and is left out. Where Zr has a partly filled d or f shell, its levels are less sure, since r²SCAN misplaces such a shell.", "These further numbers aren't settled. Another state at a charge of −1 isn't counted, since the whole cell rearranged. If it is counted, then by r²SCAN's own states, at +1, 0 and −1, without the trapped one, (+1/−1) lies 1.48 eV below the conduction-band bottom.", "The remaining notes are on the crystal's structure and ground state.", "Learned potentials relaxed some other structures of this formula and put them higher, and DFT didn't calculate them, so one may still be lower."], "on_the_method": {"known_error": "Twenty donors' levels were 0.15 eV from measured ones on average, but the seven deeper than 0.1 eV were 0.4 off and the worst 1.4; formation energies were 0.5 eV off for Schottky and Frenkel pairs, nearly all in halides, and a like calculation of neutral oxygen vacancies was 0.8 eV off."}}, "run_times": {"this_property": ["Our DFT code, r²SCAN single point (14 atoms, 112 k-points): 4 s on 4 vCPUs (Intel Xeon).", "Our DFT code, HSE06 single point (14 atoms, 54 k-points): 5 s on 16 vCPUs (Intel Xeon).", "Our DFT code, r²SCAN single point with band energies (14 atoms, 200 k-points, bands at 4 k-points): 6 s on 4 vCPUs (Intel Xeon).", "Our DFT code, r²SCAN DFPT Γ-point phonons, permittivity and Born charges with their ground state (14 atoms, 112 k-points, further k-points of its own for the field's response): 14 s on 16 vCPUs (AMD EPYC).", "pydefect, finite-size charge corrections, 18 runs: 2 to 4 s each on 4 vCPUs (AMD EPYC), summing to 54 s.", "Its runs, timed or not, include those on the perfect crystal, and any on an element, but not those behind its hull of competing phases."]}}